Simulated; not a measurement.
{"formula": "TaFeB", "space_group": "Pmma", "property": "magnetic ground state among collinear orders", "method": {"name": "r²SCAN", "program": "dft", "known_error": "On metals of V to Ni other than oxides and halides in our tests, it told rightly whether a magnet has a net moment or is an antiferromagnet in 82 of 96, made strong magnets' net moments 14% too large on average, and gave moments to 13 of 22 that have no magnetic order. Its competing phases and elements may have used any of our builds. Put on one zero, their energies agreed within 0.13 meV per atom in nine of ten, but about one magnetic run in fifty ended in another state."}, "notes": ["The moments are spins alone, and a site's is that within a sphere whose radius is about 0.4 of its atom's shortest bond.", "A label such as Fe1 counts that element's sites, in the structure's order.", "The values with spin–orbit coupling rest on a further run, with no atom moved and the spins started along c. All the others leave it out.", "r²SCAN puts the magnetic metals Cr, Fe and Co too low in energy beside many of their compounds, so one that has been made can seem unstable, most of all where that element is among its competing phases.", "Plain r²SCAN's moments in the antiferromagnetic metals that we tested were about right where the measured ones are large, but 1 to 2 μB too high where those are about 2 μB or less. Plain r²SCAN also gives moments, small or large, to many metals that have no magnetic order."], "caution": "Some of these results are doubtful; see the notes after them.", "structure": {"cell": {"a": 10.392, "b": 3.16, "c": 6.021}, "sites": [["Ta", "2e", 0.25, 0, 0.1428], ["Ta", "4i", 0.0458, 0, 0.7596], ["Fe", "2f", 0.25, 0.5, 0.7922], ["Fe", "4j", 0.127, 0.5, 0.4259], ["B", "2e", 0.25, 0, 0.5493], ["B", "4j", 0.0859, 0.5, 0.0487]], "relaxed_in": "r²SCAN", "starting_structure": "a calculated one from the Alexandria database"}, "values": {"magnetic_order": "antiferromagnetic", "kind_of_order_is_decided_in_this_method": false, "net_moment_μB_per_formula_unit": 0.0, "site_moments_μB": {"Fe1": [1.34, -1.34], "Fe2": [1.6, -1.6, 1.34, -1.34]}, "with_spin_orbit": {"sizes_of_spin_moments_μB": {"Fe": {"from": 1.32, "to": 1.6}}}, "without_it_on_the_same_k_points": {"sizes_of_spin_moments_μB": {"Fe": {"from": 1.33, "to": 1.61}}}, "list_of_orders": [{"order": "spins opposed in all of the Fe2–Fe2 pairs at 2.53 Å, half of the Fe1–Fe2 pairs at 2.54 Å, all of the Fe2–Fe2 pairs at 2.80 Å and none of the Fe1–Fe1 pairs at 5.75 Å", "energy_meV_per_magnetic_atom": -97}, {"order": "the ground state's order (spins opposed in all of the Fe2–Fe2 pairs at 2.53 Å, half of the Fe1–Fe2 pairs at 2.54 Å, all of the Fe2–Fe2 pairs at 2.80 Å and all of the Fe1–Fe1 pairs at 5.75 Å)", "energy_meV_per_magnetic_atom": -96}, {"order": "spins opposed in none of the Fe2–Fe2 pairs at 2.53 Å, all of the Fe1–Fe2 pairs at 2.54 Å, all of the Fe2–Fe2 pairs at 2.80 Å and all of the Fe1–Fe1 pairs at 5.75 Å", "energy_meV_per_magnetic_atom": -95}, {"order": "parallel spins (0.6 to 0.9 μB on Fe)", "energy_meV_per_magnetic_atom": 0}]}, "ground_state": {"method": "r²SCAN", "program": "dft", "energy_above_hull_meV_per_atom": 48}, "notes_on_the_results": {"notes": ["By their coarse meshes of k-points, the list's energies can be several meV off.", "Another structure of this formula, one from the Materials Project in space group P-62m, lies 16 meV per atom below the crystal.", "The magnetic order is undecided, since the lowest states are too close to rank with confidence. One of them has a net moment of 0.3 μB per formula unit, and the values are for another. Spins are opposed in half of the Fe1–Fe2 pairs at 2.55 Å and in all of the Fe2–Fe2 pairs at 2.56 Å.", "This is the lowest state found from 34 collinear starts. The list's distances and energies, per Fe, are from rougher runs with fewer k-points, on the structure relaxed from parallel spins. With the two compared states relaxed and with the full k-points, this state lies 103 meV per Fe below parallel spins. The order that is lowest in the list ends 0.7 meV per Fe above this one. The list leaves out further states, from −91 up.", "By our own fit to the orders' energies, the couplings compete. So a non-collinear order, which this search leaves out, may be lower.", "In its magnetic order, a distortion shifts atoms by up to 0.01 Å, which is averaged out in the structure that is given."]}}